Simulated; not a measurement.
{"formula": "Y2VCoSi2C", "space_group": "Cm", "property": "electric field gradients and quadrupole couplings", "method": {"name": "r²SCAN", "program": "dft", "known_error": "In our tests on 74 crystals, 83 quadrupole couplings of various elements lay typically 10% from the measured ones, and within 25% four times in five, though small ones can be far off."}, "notes": ["The gradients are for atoms at rest. Vzz is the tensor's principal value of largest size. A coupling is the size of eQVzz/h, for the isotope's tabulated quadrupole moment Q (Stone, IAEA, INDC(NDS)-0833, 2021). A site's number counts its element's sites in the structure's order.", "The remaining notes are on the crystal's structure and ground state.", "r²SCAN puts the magnetic metals Cr, Fe and Co too low in energy beside many of their compounds, so one that has been made can seem unstable, most of all where that element is among its competing phases."], "caution": "Some of these results are doubtful; see the notes after them.", "structure": {"cell": {"a": 10.771, "b": 3.852, "c": 6.916, "beta": 128.36}, "sites": [["Y", "2a", 0, 0, 0], ["Y", "2a", 0.1321, 0, 0.5858], ["V", "2a", 0.3673, 0, 0.2057], ["Co", "2a", 0.7699, 0, 0.3796], ["Si", "2a", 0.4069, 0, 0.5895], ["Si", "2a", 0.7018, 0, 0.9798], ["C", "2a", 0.5695, 0, 0.2963]], "relaxed_in": "r²SCAN", "starting_structure": "a calculated one from the Open Quantum Materials Database"}, "values": {"sites": {"Y1": {"Vzz_1e21_V_per_m2": 3.15, "asymmetry": 0.8}, "Y2": {"Vzz_1e21_V_per_m2": 3.04, "asymmetry": 0.69}, "V": {"Vzz_1e21_V_per_m2": -4.97, "asymmetry": 0.88, "Vzz_axis": "towards a neighbouring C", "isotope": "51V", "quadrupole_coupling_size_MHz": 6.25, "highest_NQR_line_MHz": 1.23}, "Co": {"Vzz_1e21_V_per_m2": -1.42, "asymmetry": 0.96, "isotope": "59Co", "quadrupole_coupling_size_MHz": 14.4, "highest_NQR_line_MHz": 2.77}, "Si1": {"Vzz_1e21_V_per_m2": 4.15, "asymmetry": 0.27}, "Si2": {"Vzz_1e21_V_per_m2": -3.44, "asymmetry": 0.59}, "C": {"Vzz_1e21_V_per_m2": -2.64, "asymmetry": 0.38}}}, "ground_state": {"method": "r²SCAN", "program": "dft", "energy_above_hull_meV_per_atom": 63, "magnetic_order": "none"}, "notes_on_the_results": {"notes": ["By Löwdin's projections, V's d orbitals hold 3.97 electrons, and dxy + dx²−y² − (dxz + dyz)/2 − dz² is −0.03, with z along the axis of Vzz. These counts move charge from anions to cations, so they compare only between sites with like neighbours, and to about 0.03 electron. A positive imbalance makes Vzz more positive, but uneven p orbitals, which aren't counted, often outweigh it.", "At Y1, Y2, Co, Si1, Si2 and C, a coarser mesh of k-points may change the gradient by up to a quarter, or by 0.04 × 10²¹ V/m² where it is small.", "Where the asymmetry is near 1, Vzz's sign and axis say little."]}, "run_times": {"this_property": ["r²SCAN single point with electric field gradients, 2 runs (7 atoms): 26 s (1,728 k-points) and 45 s (3,600 k-points) on 16 vCPUs (AMD EPYC).", "r²SCAN single point (7 atoms, 882 k-points): 18 s on 16 vCPUs (AMD EPYC).", "Together these used 24 vCPU-minutes."]}}